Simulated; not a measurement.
{"what": "The passage of one Ga atom through monolayer 1H-WS₂ with two neighbouring S vacancies in the upper face.", "series": ["Metals through monolayer 1H-WS₂ with two neighbouring S vacancies in the upper face (the metal changes)", "Ga through openings in monolayer 1H-WS₂ (the opening changes)"], "method": "Plane-wave PAW DFT in our DFT code, with a smooth cutoff about 360 eV, Gaussian smearing of 0.01 eV, a dipole correction and a search for lower electronic states at each minimum and top. Structures, and every value that names no other method, are from r²SCAN+rVV10 on Γ alone, at its own lattice constant. The values of HSE06+rVV10, rev-vdW-DF2, RPBE are single points at those structures, and not their own minima or saddles. HSE06's rVV10 has our DFT code's own fitted damping. RPBE has no dispersion. Each value under energies includes the change that r²SCAN+rVV10 gave on a Γ-centred 3×3 k-mesh. The periodic cell is neutral, with one guest, and the sheet free-standing, with no substrate, metal film or field. Energies are static, with no zero-point or thermal terms, and with collinear spin and no spin–orbit coupling.", "search": "The learned potential PET-MAD-S 1.6 proposed the structures: it dropped the atom on up to ten spots of each face (or of one, where they're alike) and put it at 16 random places in the sheet, all within 2.3 Å of the defect's middle, and relaxed 14 ways through, of which 2 had their minima relaxed in DFT. The minima and tops given here were then relaxed in r²SCAN+rVV10, with every atom free and the cell fixed, the tops by a climbing elastic band. The atom was also dropped into the widest channel in r²SCAN+rVV10 itself. The path is the lowest over all those hops, which may be joined through copies by symmetry. Hops that looked far lower than the highest weren't climbed. No path was tried on which the atom stays behind in place of one of the sheet's, so a lower route may exist. The landings and the path were chosen on the coarser k-mesh. In choosing the deepest minimum, one more within 0.15 eV of the lowest was also compared on the finer one.", "lab_check": "The barriers are unchecked, as we found no measured one for a metal's passage through a known opening. Against related measurements, mostly on supported sheets or bulk crystals, r²SCAN+rVV10 missed two of our marks. Taking a top under the free atom's energy plus 0.3 eV as passable, it gave 4 of 5 reported outcomes (3 of them inferred with DFT's help), but not the only one that was blocked, Au at bilayer silica. For K on graphene it gave a binding 46% (0.46 eV) stronger, and a height just over 7% lower, than those on graphite, against marks of 25% and 7%. It met our marks on 6 bond lengths in graphene's holes (1.2% off on average; 4 are EXAFS fits of N-doped carbon powders) and on adatoms' sites and magnetism (5 of 6 right, but not Co's site).", "known_errors": "The search can miss a lower path or minimum. A second one, with other random starts and twice the effort, moved 5 of 58 random cases' barriers by over 0.1 eV: one down by 0.4 eV (53%), and four up by 8 to 14%. Another learned potential led DFT to a barrier over 0.1 eV lower in 2 of 27 (by 4 to 5%), and to such a deeper minimum in 1 of 28 (by 7% of its binding). Cells about twice as large moved 10 barriers by 0.05 eV on average (1.5% of their mean, but 45% of the smallest), and their binding energies by up to 7%, though the cases that depend most on the k-mesh weren't among them. In 4 cases VASP, on the same structures, differed by up to 0.02 eV in the barrier (at most 8%) and up to 0.13 eV in the binding energy (29% of that one).", "definitions": "A minimum counts if the guest has pulled none of the sheet's atoms from its place and lies within 3.1 Å of the defect's axis, or else only where no other was found. A landing is the lowest such one that an atom dropped from that side relaxed into, which can lie within the sheet, or at which the proposed paths stopped at over 2.1 Å from the middle on that side, if the way from there has the same top. A barrier is the path's top over that landing, so it leaves out the energy to get away again afterwards. The binding energy is the free atom's and the empty sheet's, less that of the deepest minimum that counts, which needn't lie on the path. A height is over the sheet's middle plane, as that lies about the atom. The solid metal is α-Ga.", "empty_sheet": {"cell": "W27S52", "unstrained_lattice_constant_A": 3.17, "faces_are_alike": false, "widest_straight_channel_radius_to_the_nuclei_A": 1.66, "cell_moment_muB": {"r²SCAN+rVV10": 0.0, "HSE06+rVV10": 0.0, "rev-vdW-DF2": 0.0, "RPBE": 0.0}, "highest_filled_and_lowest_empty_level_from_the_upper_vacuum_eV": {"r²SCAN+rVV10": [-5.89, -4.6], "HSE06+rVV10": [-6.15, -4.44]}, "about": "This is the lowest form that was found from starts near the plain cut. One whose atoms have hopped to other sites could be lower.", "largest_move_as_the_opening_relaxed_A": 0.27}, "free_atom_moment_muB": {"r²SCAN+rVV10": 1.0, "HSE06+rVV10": 1.0, "rev-vdW-DF2": 1.0, "RPBE": 1.0}, "energies": {"barrier_from_above_eV": {"r²SCAN+rVV10": 3.87, "HSE06+rVV10": 3.96, "rev-vdW-DF2": 4.15, "RPBE": 4.39}, "barrier_from_below_eV": {"r²SCAN+rVV10": 3.47, "HSE06+rVV10": 3.47, "rev-vdW-DF2": 3.8, "RPBE": 4.11}, "binding_energy_eV": {"r²SCAN+rVV10": 2.33, "HSE06+rVV10": 2.49, "rev-vdW-DF2": 2.21, "RPBE": 1.61}, "top_over_the_free_atom_eV": {"r²SCAN+rVV10": 1.55, "HSE06+rVV10": 1.47, "rev-vdW-DF2": 1.95, "RPBE": 2.78}, "deepest_minimum_over_the_solid_metal_eV": {"r²SCAN+rVV10": 0.7}, "top_over_the_solid_metal_eV": {"r²SCAN+rVV10": 4.58}, "deepest_minimum_over_an_adatom_on_the_perfect_sheet_eV": {"r²SCAN+rVV10": -1.36, "HSE06+rVV10": -1.48, "rev-vdW-DF2": -1.32, "RPBE": -1.31}, "top_over_an_adatom_on_the_perfect_sheet_eV": {"r²SCAN+rVV10": 2.51, "HSE06+rVV10": 2.47, "rev-vdW-DF2": 2.83, "RPBE": 3.08}}, "agreement": {"barrier_from_above": "The 4 functionals span 0.52 eV (13% of r²SCAN+rVV10's value), and agree on the sign.", "binding_energy": "The 4 functionals span 0.88 eV (38% of r²SCAN+rVV10's value), and agree on the sign.", "top_over_the_free_atom": "The 4 functionals span 1.31 eV (85% of r²SCAN+rVV10's value), and agree on the sign."}, "rates": {"about": "log₁₀ of the passages a second of an atom at the upper landing, by Arrhenius's law with an assumed, and not calculated, attempt frequency of 10¹³ per second. It leaves out getting away on the far side, and the atom's leaving by easier ways.", "at_100_C": {"r²SCAN+rVV10": -39.3, "HSE06+rVV10": -40.5, "rev-vdW-DF2": -43.1, "RPBE": -46.3, "spread_in_decades": 7.0}, "at_400_C": {"r²SCAN+rVV10": -16.0, "HSE06+rVV10": -16.6, "rev-vdW-DF2": -18.1, "RPBE": -19.9, "spread_in_decades": 3.9}}, "landing_from_above": {"height_A": 2.54, "nearest_neighbours_A": {"S": [2.75], "W": [2.9, 3.13]}, "guest_hirshfeld_moment_muB": 0.16, "guest_bader_charge_e": 0.37, "largest_move_of_a_sheet_atom_A": 0.12, "cell_moment_muB": {"r²SCAN+rVV10": 1.0, "HSE06+rVV10": 1.0, "rev-vdW-DF2": 1.0, "RPBE": 1.0}, "highest_filled_and_lowest_empty_level_from_the_upper_vacuum_eV": {"r²SCAN+rVV10": [-5.17, -4.67], "HSE06+rVV10": [-5.42, -4.5]}}, "landing_from_below": {"height_A": -3.47, "nearest_neighbours_A": {"S": [2.63, 2.63, 2.7], "W": [3.42]}, "guest_hirshfeld_moment_muB": 0.0, "guest_bader_charge_e": 0.67, "largest_move_of_a_sheet_atom_A": 0.08, "cell_moment_muB": {"r²SCAN+rVV10": 1.0, "HSE06+rVV10": 1.0, "rev-vdW-DF2": 1.0, "RPBE": 1.0}, "highest_filled_and_lowest_empty_level_from_the_upper_vacuum_eV": {"r²SCAN+rVV10": [-5.02, -4.65], "HSE06+rVV10": [-5.26, -4.49]}}, "top_of_the_path": {"height_A": 0.15, "nearest_neighbours_A": {"S": [2.36], "W": [2.4, 2.41, 2.66, 2.82]}, "guest_hirshfeld_moment_muB": 0.03, "guest_bader_charge_e": 0.25, "sheet_bonds_opened": ["S–W from 2.37 to 4.17 Å", "S–W from 2.38 to 2.93 Å"], "sheet_bonds_made": ["S–W from 3.99 to 2.60 Å"], "largest_move_of_a_sheet_atom_A": 1.55, "cell_moment_muB": {"r²SCAN+rVV10": 1.0, "HSE06+rVV10": 1.0, "rev-vdW-DF2": 1.0, "RPBE": 1.0}, "highest_filled_and_lowest_empty_level_from_the_upper_vacuum_eV": {"r²SCAN+rVV10": [-5.22, -4.74], "HSE06+rVV10": [-5.48, -4.63]}, "energy_of_bending_the_sheet_alone_eV": 5.78}, "path": {"about": "From above to below, in r²SCAN+rVV10, without the finer mesh. Energies count from the landing from above, and the images' include the smearing's entropy.", "steps": [{"minimum_eV": 0.0, "height_A": 2.54, "nearest_neighbours_A": {"S": [2.75], "W": [2.9, 3.13]}}, {"hop": "climbed", "top_eV": 3.82, "images_height_A": [2.54, 1.82, 1.28, 0.81, 0.15, -0.65, -1.58, -2.42, -3.47], "images_eV": [0.0, 0.4, 2.27, 3.28, 3.82, 3.5, 3.49, 3.67, 0.41], "images_cell_moment_muB": [1.0, 1.0, 1.0, 1.0, 1.0, 1.0, 1.0, 1.0, 1.0], "its_dips_relaxed": [{"minimum_eV": 3.46, "height_A": -1.35, "nearest_neighbours_A": {"S": [2.15, 2.17], "W": [2.46, 2.88, 2.98]}}]}, {"minimum_eV": 0.41, "height_A": -3.47, "nearest_neighbours_A": {"S": [2.63, 2.63, 2.7], "W": [3.42]}}], "crosses_this_far_from_the_axis_A": 1.4}, "structures": {"about": "Cartesian positions in Å, from r²SCAN+rVV10, of the guest and of 24 of the sheet's atoms about its way.", "cell": [[14.265, 8.236, 0.0], [-14.265, 8.236, 0.0], [0.0, 0.0, 17.0]], "empty": ["W 2.26 -0.50 -0.12", "S 3.82 -1.36 1.51", "S 3.96 -1.36 -1.60", "S -3.84 1.38 1.53", "S -3.96 1.39 -1.59", "W -0.72 -0.42 -0.20", "S 0.77 -1.39 -1.75", "W -2.30 2.25 -0.09", "S -0.82 1.36 -1.75", "S -2.33 4.03 1.52", "S -2.40 4.11 -1.60", "W 0.70 2.21 -0.12", "S 2.15 1.24 1.50", "S 2.37 1.37 -1.62", "W -0.79 5.00 -0.03", "S 0.73 3.99 1.51", "S 0.80 4.10 -1.60", "W -2.32 -3.15 -0.02", "S -0.73 -4.01 1.53", "S -0.77 -4.12 -1.59", "W 0.80 -3.12 -0.10", "W -3.89 -0.43 -0.02", "S -2.17 -1.25 1.49", "S -2.35 -1.36 -1.65"], "landing_from_above": ["Ga -0.33 0.76 2.42", "W 2.27 -0.48 -0.11", "S 3.83 -1.36 1.52", "S 3.95 -1.35 -1.59", "S -3.84 1.37 1.54", "S -3.94 1.39 -1.57", "W -0.73 -0.49 -0.17", "S 0.80 -1.39 -1.74", "W -2.27 2.27 -0.06", "S -0.79 1.33 -1.70", "S -2.31 4.05 1.55", "S -2.39 4.10 -1.59", "W 0.71 2.27 -0.12", "S 2.21 1.29 1.50", "S 2.38 1.37 -1.61", "W -0.79 5.01 -0.03", "S 0.74 4.03 1.53", "S 0.81 4.12 -1.61", "W -2.35 -3.18 -0.03", "S -0.74 -4.03 1.52", "S -0.77 -4.13 -1.60", "W 0.79 -3.12 -0.09", "W -3.91 -0.45 -0.01", "S -2.25 -1.33 1.50", "S -2.38 -1.38 -1.64"], "landing_from_below": ["Ga -0.78 -0.45 -3.62", "W 2.29 -0.43 -0.16", "S 3.81 -1.34 1.50", "S 3.98 -1.36 -1.61", "S -3.85 1.36 1.54", "S -3.98 1.39 -1.59", "W -0.77 -0.44 -0.20", "S 0.81 -1.38 -1.75", "W -2.32 2.22 -0.10", "S -0.80 1.39 -1.75", "S -2.33 4.01 1.52", "S -2.40 4.11 -1.59", "W 0.77 2.20 -0.16", "S 2.20 1.27 1.50", "S 2.42 1.40 -1.66", "W -0.79 4.99 -0.03", "S 0.75 3.97 1.50", "S 0.81 4.12 -1.61", "W -2.33 -3.17 -0.02", "S -0.74 -4.01 1.54", "S -0.78 -4.14 -1.59", "W 0.76 -3.12 -0.10", "W -3.91 -0.43 -0.02", "S -2.19 -1.26 1.49", "S -2.39 -1.38 -1.66"], "top_of_the_path": ["Ga -1.26 0.53 0.19", "W 2.36 -0.57 -0.04", "S 3.89 -1.45 1.53", "S 3.97 -1.37 -1.61", "S -3.94 1.54 1.53", "S -4.05 1.41 -1.62", "W -0.14 -1.53 0.71", "S 0.79 -1.50 -1.49", "W -2.51 2.55 -0.19", "S -0.91 1.67 -1.84", "S -2.40 4.20 1.51", "S -2.47 4.34 -1.71", "W 0.65 2.35 -0.15", "S 2.15 1.30 1.48", "S 2.30 1.33 -1.58", "W -0.83 5.07 -0.07", "S 0.68 4.06 1.51", "S 0.80 4.17 -1.63", "W -2.40 -3.20 0.07", "S -0.63 -3.93 1.57", "S -0.85 -4.17 -1.63", "W 1.00 -3.48 -0.26", "W -3.94 -0.35 0.06", "S -2.40 -1.39 1.75", "S -2.22 -1.32 -1.35"]}, "run_times": ["relaxation with r²SCAN+rVV10 in our DFT code (3 atoms): 5 s on 8 vCPUs (AMD EPYC).", "starting structures, relaxed by the learned potential PET-MAD-S 1.6 (79 atoms): 59 s on 4 vCPUs (AMD EPYC).", "r²SCAN+rVV10 relaxations in our DFT code, with searches for lower electronic states, 26 runs (79 to 80 atoms): 67 to 560 s each on 16 vCPUs (AMD EPYC, AMD EPYC 9755, Intel Xeon, Intel Xeon 6975P-C).", "a search for resting places and paths, by the learned potential PET-MAD-S 1.6 (80 atoms): 1,370 s on 8 vCPUs (AMD EPYC).", "r²SCAN+rVV10 climbing elastic band in our DFT code, with a search for lower electronic states at its top, 3 runs (80 atoms): 726 to 1,198 s each on 16 vCPUs (AMD EPYC, Intel Xeon).", "single points in our DFT code, with searches for lower electronic states, by r²SCAN+rVV10, rev-vdW-DF2, RPBE, 6 runs (1 to 80 atoms): 261 to 667 s each on 16 vCPUs (AMD EPYC, Intel Xeon 6975P-C).", "HSE06+rVV10 single point in our DFT code, started from r²SCAN+rVV10's, with searches for lower electronic states, 3 runs (80 atoms): 25 to 36 s each on one H100.", "single points in our DFT code, with searches for lower electronic states, by r²SCAN+rVV10 (79 atoms): 402 s on 16 vCPUs (AMD EPYC 9755).", "HSE06+rVV10 single point in our DFT code, started from r²SCAN+rVV10's, with searches for lower electronic states, 2 runs (1 to 79 atoms): 25 s each on one H200.", "r²SCAN+rVV10 relaxation of the solid metal in our DFT code (4 atoms): 23 s on 8 vCPUs (AMD EPYC)."]}